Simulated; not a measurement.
{"formula": "MoPdP2", "space_group": "P6_3/mmc", "property": "relaxed structure and formation energy", "method": {"name": "r²SCAN", "program": "dft", "known_error": "On compounds other than oxides and halides in our tests, it missed measured formation enthalpies by 0.06 eV per atom and volumes by 1.6% on average. Its competing phases and elements may have used any of our builds. Put on one zero, their energies agreed within 0.13 meV per atom in nine of ten, but about one magnetic run in fifty ended in another state."}, "notes": ["A learned potential took the relaxation's first steps, and DFT finished it. No distortion of lower symmetry was looked for, except any that an order of spins or orbitals brings, so the crystal may be unstable against one.", "The hull is built from a list of measured and predicted phases of these elements, in the same method. Most of those were relaxed by a learned potential and then loosely by DFT, which in a few left the potential's cell as it was.", "In our tests the cohesive energies of 22 transition metals missed by 0.4 eV per atom on average, and a compound carries its elements' errors in proportion.", "The states at the Fermi level are averaged over about 0.1 eV.", "The formation energy is relative to bcc Mo, fcc Pd (ferromagnetic in r²SCAN, unlike the real metal; the moments lower that metal by about 10 meV per Pd atom) and black P (measured enthalpies usually start from red P or else from white P, which lies higher).", "Our list of phases has no other structure of this formula, so none was compared."], "structure": {"cell": {"a": 3.424, "c": 11.867}, "sites": [["Mo", "2b", 0, 0, 0.25], ["Pd", "2a", 0, 0, 0], ["P", "4f", "1/3", "2/3", 0.1276]], "relaxed_in": "r²SCAN", "before_relaxation": {"source": "a calculated one from the Alexandria database", "space_group": "P6_3/mmc", "cell": {"a": 3.426, "c": 12}, "sites": [["Mo", "2b", 0, 0, 0.25], ["Pd", "2a", 0, 0, 0], ["P", "4f", "1/3", "2/3", 0.1275]]}}, "values": {"formation_energy_eV_per_atom": -0.529, "energy_above_hull_meV_per_atom": 76, "cohesive_energy_eV_per_atom": 4.65, "band_gap_eV": 0.0, "states_at_fermi_level_per_eV_per_atom": 0.24, "unenhanced_sommerfeld_coefficient_mJ_per_K2_per_mol_of_atoms": 0.58, "density_g_per_cm3": 7.28, "volume_Å3_per_atom": 15.06, "magnetic_order": "none", "dimensions_of_bonding": 3, "is_polar": false, "nearest_neighbours_Å": {"Mo–P": 2.45, "Pd–P": 2.49}, "neighbours": {"Mo": "6 P at 2.45 Å and 2 Pd at 2.97 Å [MoP₆ trigonal prism]", "Pd": "6 P at 2.49 Å and 2 Mo at 2.97 Å [PdP₆ octahedron, angles 87 to 93°]", "P": "3 Mo at 2.45 Å and 3 Pd at 2.49 Å"}, "shortest_distances_of_other_pairs_Å": {"Mo–Mo": 3.42, "Pd–Pd": 3.42}, "lowest_mixture_of_other_formulas": [{"formula": "MoP", "space_group": "P-6m2", "share_of_atoms": 0.5, "formation_energy_eV_per_atom": -0.709, "structure_is_from": "the Materials Project"}, {"formula": "PdP2", "space_group": "C2/c", "share_of_atoms": 0.3, "formation_energy_eV_per_atom": -0.497, "structure_is_from": "the Materials Project"}, {"formula": "Pd3P", "space_group": "Pnma", "share_of_atoms": 0.2, "formation_energy_eV_per_atom": -0.509, "structure_is_from": "the Materials Project"}], "energy_above_that_mixture_meV_per_atom": 76}, "notes_on_the_results": {"notes": ["Through its 6 P, Mo shares faces with 2 Pd, edges with 6 Mo, and corners with 12 Pd. Through its 6 P, Pd shares faces with 2 Mo, edges with 6 Pd, and corners with 12 Mo.", "The relaxed crystal is itself among the listed phases, one built by analogy with a form of MoNiP₂.", "No lower state came from starting with parallel spins.", "Its electrons could fill whole bands, but these overlap the next by at least 0.83 eV."]}, "run_times": {"relaxation_and_ground_state": ["The learned potential PET-MAD, first guess at the structure, which DFT may not use (8 atoms): 8 s on 4 vCPUs (Intel Xeon).", "r²SCAN single point, 5 runs (8 atoms): from 6 s (300 k-points, light settings) to 12 s (300 k-points, spin-polarised, light settings) on 4 vCPUs (AMD EPYC), summing to 48 s.", "r²SCAN relaxation (8 atoms, 363 k-points, 7 steps): 16 s on 4 vCPUs (AMD EPYC).", "r²SCAN relaxation (8 atoms, 1,125 k-points, 4 steps): 8 s on 16 vCPUs (AMD EPYC).", "r²SCAN single point with band energies (8 atoms, 576 k-points, bands at 180 k-points): 18 s on 4 vCPUs (AMD EPYC).", "Together these used 8.1 vCPU-minutes."]}}